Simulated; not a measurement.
{"property": "hyperfine couplings of a paramagnetic defect, as ESR and ENDOR would see them", "host": "diamond", "formula": "C", "defect": "O on a site of C next to Sn on a site of C", "symbol": "O_C–Sn_C", "charge": 1, "spin_S": "1/2", "method": "Every coupling is calculated by DFT, and not measured, in the plane-wave PAW program VASP 6.6.1 (a patched build), with the tensors as in Szász, Hornos, Marsman and Gali (Phys. Rev. B 88, 075202). Each is under its method's name: the screened hybrid HSE06; DD-PBE0, an unscreened hybrid with a share of 1/ε∞ = 0.173 of exact exchange (with ε∞ from r²SCAN in our DFT code); the meta-GGA r²SCAN; or the GGA PBEsol. With less exact exchange a trapped carrier tends to spread further. The cell has 216 sites, on r²SCAN's lattice from our DFT code, with the Γ point alone, a cutoff of 400 eV and the PAW files C, O and Sn_d_GW. The starting structure and the spin came from an earlier search over sites, shapes and spins, in r²SCAN and HSE06 in our DFT code. HSE06 relaxed it at that spin, aiming at forces under 0.05 eV/Å. Each method was then made self-consistent at that one structure and spin, from HSE06's orbitals. The contact term includes VASP's perturbative term for the core's polarisation at C and O, which VASP finds with a GGA's potential in every method. It leaves out the frozen core's polarisation at Sn. The calculation is scalar-relativistic, with no spin–orbit coupling, and so has no g shift and no orbital term. It has no vibrations either. Nuclear spins, moments and abundances are from EasySpin's table, after Stone (IAEA INDC(NDS)-0658 and 0650).", "lab_check": "For nuclei other than transition-metal guests' own, the method passed its check against 73 measured couplings of 45 centres: HSE06's median error in a coupling's size was 7%, with 65 within 30%. DD-PBE0's was 7%, r²SCAN's 10% and PBEsol's 19%. HSE06's median error in 16 measured quadrupole couplings' sizes was 8%, and 58 of 71 centres had the point group of their source's model. Signs weren't checked, and many of the measured values were read from abstracts or from others' tables. Another 8 measured centres have no finished calculation.", "known_error": "In tests in HSE06 on a few centres, the largest coupling of the atom with the most spin changed by up to 7% in a cell twice as large (5 centres, in SiC, AlN, Si₃N₄ and HfO₂), by up to 3% with a higher cutoff and finer grids (9 centres), and by under 1% when relaxed further (10). In the first two of those tests, weaker couplings changed by up to 11% and 6%. All of those were at the Γ point. For five more centres in smaller cells of InGaZnO₄, In₂O₃ and ZnO, three of them at a mean-value point, the higher cutoff and finer grids changed none by over 4%. In narrower gaps the spin reaches further, and the errors are larger: for Se⁺ in Si, in PBEsol, 512 sites on a mesh changed the nearest Si's coupling by about 20%, and a weaker one by over a factor of two. Each PAW file was tested on a few small radicals or free ions, against all-electron X2C in PySCF in the same functional, with the coupling's operator by our own code. Each isotope below has VASP's error in a for the worst test with s-like spin, and for the worst with pure p or d spin, whose a comes from polarisation alone, where there was such a test. Those errors are percentages of the all-electron HSE06 value, and a positive one lies on the side away from zero. With p or d spin, much of r²SCAN's and PBEsol's difference from HSE06 in a is this error in the core's treatment, so b and the atoms' spins compare the functionals more fairly. The field gradients weren't tested in that way. Quadrupole couplings of B, Zn, Ga, Ge and In may be somewhat off. Searching 61 defects again, with three times the random moves, found a lower state at 7 of their 183 stable charges (4%).", "definitions": "Couplings are for H = S·A·I, with the state's whole spin S, and include the sign of the isotope's magnetic moment. The isotropic part a is the contact term. The axial part b is half of the dipolar principal value of largest size, so an axial tensor has a + 2b along its axis and a − b across it. At g = 2, 28.0 MHz splits a line by 1 mT. Vzz is the electric field gradient's principal value of largest size, and η is |Vxx − Vyy|/|Vzz|. In the methods other than HSE06, b and Vzz are from the principal values whose axes lie nearest to HSE06's. An atom's spin is the net spin, in electrons, of all the space that is nearer to it than to any other atom, so a vacancy's is shared among its neighbours. The parts by angular momentum are those within its PAW sphere, which misses much of a diffuse orbital and can take in some of a neighbour's. Places are in Å from the defect's middle. They and the axes are in the Cartesian frame of the primitive cell below. A small v is a vacancy.", "structure_in_HSE06": {"in_words": "One O lies 0.51 Å from a 4-fold site of C, with 2 C at 1.45 Å and 1 Sn at 1.88 Å. One Sn lies on a 4-fold site of C, with 1 O at 1.88 Å and 5 C at 1.88 to 2.58 Å. Those two atoms are 1.88 Å apart.", "atoms_as_element_x_y_z_spin": ["O 0.45 -0.70 0.45 0.09", "Sn -0.45 0.70 -0.45 0.01", "C -0.58 -1.26 1.30 0.01", "C 1.30 -1.26 -0.58 0.01", "C 0.58 1.77 -1.60 0.01", "C -1.60 1.77 0.58 0.01", "C -1.57 -0.39 -1.57 0.00", "C 1.39 0.91 1.39 0.63"]}, "spin_on_all_atoms_by_element": {"HSE06": {"C": 0.9, "O": 0.09, "Sn": 0.01}, "DD-PBE0": {"C": 0.9, "O": 0.09, "Sn": 0.01}, "r²SCAN": {"C": 0.9, "O": 0.08, "Sn": 0.01}, "PBEsol": {"C": 0.89, "O": 0.09, "Sn": 0.02}}, "isotopes": {"¹⁷O": {"I": "5/2", "γ/2π_MHz/T": -5.774, "Q_barn": -0.0256, "natural_abundance_percent": 0.038, "tests_on_radicals": {"with s-like spin": {"all_electron_a_in_HSE06_MHz": -275, "VASP's_error_percent": {"HSE06": 3, "r²SCAN": 15, "PBEsol": 6}}, "with pure p spin": {"all_electron_a_in_HSE06_MHz": -58.8, "VASP's_error_percent": {"HSE06": 5, "r²SCAN": 69, "PBEsol": 19}}, "VASP's_error_in_b_in_HSE06_percent": 2}}, "¹¹⁹Sn": {"I": "1/2", "γ/2π_MHz/T": -15.966, "natural_abundance_percent": 8.59, "tests_on_radicals": {"with s-like spin": {"all_electron_a_in_HSE06_MHz": -4108, "VASP's_error_percent": {"HSE06": -2, "r²SCAN": -3, "PBEsol": 4}}, "with pure p spin": {"all_electron_a_in_HSE06_MHz": -1134, "VASP's_error_percent": {"HSE06": -9, "r²SCAN": -22, "PBEsol": 8}}, "VASP's_error_in_b_in_HSE06_percent": 0}}, "¹³C": {"I": "1/2", "γ/2π_MHz/T": 10.708, "natural_abundance_percent": 1.07, "tests_on_radicals": {"with s-like spin": {"all_electron_a_in_HSE06_MHz": 288, "VASP's_error_percent": {"HSE06": 1, "r²SCAN": 9, "PBEsol": 5}}, "with pure p spin": {"all_electron_a_in_HSE06_MHz": 83.2, "VASP's_error_percent": {"HSE06": 5, "r²SCAN": 40, "PBEsol": 19}}, "VASP's_error_in_b_in_HSE06_percent": 3}}}, "about_the_shells": "No symmetry was imposed on the runs. The approximate point group has those of the crystal's operations that keep the nearby atoms within 0.07 Å (0.2 Å in a flexible network, if its bonds match), and the main spins and their couplings within 15%, in HSE06 or on a mesh if one was run. Spins and tensors are averaged over it, since the supercell and its k-point often have less symmetry than the defect. Where they split like nuclei by more than that, the group found is too low. A shell is the nuclei of one element that lie about as far from the defect's middle and whose principal values match within about 5% of the largest, by symmetry or by chance. Its values are their mean, and its place, neighbours and axis are those of one of them. Only the defect's own atoms, those with the most spin and the most strongly coupled are given, and none that lies nearly as close to the defect's image in the next cell. The values are for one frozen structure, whose spin can be gathered on fewer atoms than ESR finds. A real centre that hops or tunnels between like distortions shows their average, and one on another of the host's sites may differ.", "approximate_point_group": "Cs", "shells": [{"nucleus": "¹⁷O", "count": 1, "role": "the defect's own", "place_Å": "0.45 -0.70 0.45", "from_the_nearest_atom_with_the_most_spin_Å": 2.09, "neighbours": "2 C at 1.45 Å and 1 Sn at 1.88 Å", "spin_on_each_atom": {"HSE06": 0.087, "DD-PBE0": 0.086, "r²SCAN": 0.084, "PBEsol": 0.087}, "spin_in_its_sphere_in_HSE06": {"s": 0.022, "p": 0.051}, "isotropic_a_MHz": {"HSE06": -215, "DD-PBE0": -220, "r²SCAN": -220, "PBEsol": -245}, "core's_part_of_a_in_HSE06_MHz": 5.41, "axial_b_MHz": {"HSE06": -11.8, "DD-PBE0": -11.5, "r²SCAN": -11.4, "PBEsol": -10.2}, "principal_values_in_HSE06_MHz": [-239, -204, -203], "axis_of_b_in_HSE06": "0.29 0.91 0.29", "quadrupole_coupling_eQVzz/h_MHz": {"HSE06": -10.5, "DD-PBE0": -10.5, "r²SCAN": -10.5, "PBEsol": -10.0}, "η_in_HSE06": 0.63}, {"nucleus": "¹¹⁹Sn", "count": 1, "role": "the defect's own", "place_Å": "-0.45 0.70 -0.45", "from_the_nearest_atom_with_the_most_spin_Å": 2.61, "neighbours": "1 O at 1.88 Å and 5 C at 1.88 to 2.58 Å", "spin_on_each_atom": {"HSE06": 0.014, "DD-PBE0": 0.015, "r²SCAN": 0.012, "PBEsol": 0.019}, "spin_in_its_sphere_in_HSE06": {"s": -0.002, "p": 0.001, "d": 0.013, "f": 0.006}, "isotropic_a_MHz": {"HSE06": 124, "DD-PBE0": 113, "r²SCAN": 150, "PBEsol": 57.4}, "axial_b_MHz": {"HSE06": -13.5, "DD-PBE0": -15.1, "r²SCAN": -14.9, "PBEsol": -21.0}, "principal_values_in_HSE06_MHz": [144, 131, 97.0], "axis_of_b_in_HSE06": "-0.46 0.75 -0.46"}, {"nucleus": "¹³C", "count": 1, "role": "the one with the most spin in HSE06", "place_Å": "1.39 0.91 1.39", "neighbours": "3 C at 1.49 to 1.51 Å", "spin_on_each_atom": {"HSE06": 0.631, "DD-PBE0": 0.615, "r²SCAN": 0.63, "PBEsol": 0.541}, "spin_in_its_sphere_in_HSE06": {"s": 0.031, "p": 0.399}, "isotropic_a_MHz": {"HSE06": 128, "DD-PBE0": 116, "r²SCAN": 175, "PBEsol": 82.6}, "core's_part_of_a_in_HSE06_MHz": -87.5, "axial_b_MHz": {"HSE06": 73.1, "DD-PBE0": 71.7, "r²SCAN": 75.4, "PBEsol": 63.3}, "principal_values_in_HSE06_MHz": [274, 55.1, 54.3], "axis_of_b_in_HSE06": "0.57 0.60 0.57"}, {"nucleus": "¹³C", "count": 2, "place_Å": "3.06 2.51 1.25", "from_the_nearest_atom_with_the_most_spin_Å": 2.32, "neighbours": "4 C at 1.53 to 1.55 Å", "spin_on_each_atom": {"HSE06": 0.043, "DD-PBE0": 0.043, "r²SCAN": 0.044, "PBEsol": 0.043}, "spin_in_its_sphere_in_HSE06": {"s": 0.006, "p": 0.026}, "isotropic_a_MHz": {"HSE06": 39.4, "DD-PBE0": 38.1, "r²SCAN": 42.4, "PBEsol": 33.9}, "core's_part_of_a_in_HSE06_MHz": -4.82, "axial_b_MHz": {"HSE06": 5.47, "DD-PBE0": 5.46, "r²SCAN": 5.62, "PBEsol": 5.32}, "principal_values_in_HSE06_MHz": [50.3, 34.1, 33.8], "axis_of_b_in_HSE06": "0.62 0.61 0.50"}, {"nucleus": "¹³C", "count": 1, "place_Å": "3.04 0.70 3.04", "from_the_nearest_atom_with_the_most_spin_Å": 2.35, "neighbours": "4 C at 1.53 to 1.55 Å", "spin_on_each_atom": {"HSE06": 0.024, "DD-PBE0": 0.024, "r²SCAN": 0.024, "PBEsol": 0.024}, "spin_in_its_sphere_in_HSE06": {"s": 0.003, "p": 0.014}, "isotropic_a_MHz": {"HSE06": 21.8, "DD-PBE0": 21.0, "r²SCAN": 23.7, "PBEsol": 18.4}, "core's_part_of_a_in_HSE06_MHz": -2.59, "axial_b_MHz": {"HSE06": 3.11, "DD-PBE0": 3.11, "r²SCAN": 3.18, "PBEsol": 3.02}, "principal_values_in_HSE06_MHz": [28.0, 19.0, 18.4], "axis_of_b_in_HSE06": "0.63 0.44 0.63"}, {"nucleus": "¹³C", "count": 2, "place_Å": "0.36 1.64 2.17", "from_the_nearest_atom_with_the_most_spin_Å": 1.49, "neighbours": "4 C at 1.49 to 1.55 Å", "spin_on_each_atom": {"HSE06": 0.004, "DD-PBE0": 0.006, "r²SCAN": 0.0, "PBEsol": 0.013}, "spin_in_its_sphere_in_HSE06": {"s": -0.004, "p": -0.011}, "isotropic_a_MHz": {"HSE06": -24.1, "DD-PBE0": -22.3, "r²SCAN": -23.8, "PBEsol": -17.2}, "core's_part_of_a_in_HSE06_MHz": 1.7, "axial_b_MHz": {"HSE06": 1.93, "DD-PBE0": 2.01, "r²SCAN": 2.02, "PBEsol": 2.15}, "principal_values_in_HSE06_MHz": [-26.9, -25.2, -20.3], "axis_of_b_in_HSE06": "-0.26 0.67 0.69"}, {"nucleus": "¹³C", "count": 1, "place_Å": "2.14 -0.17 2.14", "from_the_nearest_atom_with_the_most_spin_Å": 1.51, "neighbours": "4 C at 1.51 to 1.56 Å", "spin_on_each_atom": {"HSE06": -0.009, "DD-PBE0": -0.007, "r²SCAN": -0.011, "PBEsol": -0.001}, "spin_in_its_sphere_in_HSE06": {"s": -0.003, "p": -0.015}, "isotropic_a_MHz": {"HSE06": -19.9, "DD-PBE0": -17.8, "r²SCAN": -19.2, "PBEsol": -11.9}, "core's_part_of_a_in_HSE06_MHz": 2.94, "axial_b_MHz": {"HSE06": -0.73, "DD-PBE0": -0.79, "r²SCAN": -0.64, "PBEsol": -0.94}, "principal_values_in_HSE06_MHz": [-21.4, -19.5, -18.8], "axis_of_b_in_HSE06": "-0.71 0.00 0.71"}, {"nucleus": "¹³C", "count": 2, "place_Å": "0.36 3.39 3.94", "from_the_nearest_atom_with_the_most_spin_Å": 3.7, "neighbours": "4 C at 1.53 to 1.54 Å", "spin_on_each_atom": {"HSE06": 0.011, "DD-PBE0": 0.011, "r²SCAN": 0.011, "PBEsol": 0.011}, "spin_in_its_sphere_in_HSE06": {"s": 0.002, "p": 0.006}, "isotropic_a_MHz": {"HSE06": 11.0, "DD-PBE0": 11.0, "r²SCAN": 12.2, "PBEsol": 11.0}, "core's_part_of_a_in_HSE06_MHz": -1.08, "axial_b_MHz": {"HSE06": 1.58, "DD-PBE0": 1.58, "r²SCAN": 1.67, "PBEsol": 1.57}, "principal_values_in_HSE06_MHz": [14.2, 9.51, 9.34], "axis_of_b_in_HSE06": "-0.45 0.64 0.63"}], "agreement_between_methods": {"about": "Each is against HSE06. The overlap is 1 − Σ|s − s′|/Σ(|s| + |s′|) over all atoms, and is 1 where their spins are the same. The counts and the mean are over the shells above that have a principal value of 5 MHz or more in HSE06, and the mean is of the changes' sizes, in the principal value whose axis lies nearest to that of HSE06's largest.", "DD-PBE0": {"overlap_of_the_atoms'_spins": 0.98, "shells_with_the_same_sign_of_a": "8 of 8", "same_strongest_shell": true, "mean_change_in_the_largest_principal_value_percent": 4}, "r²SCAN": {"overlap_of_the_atoms'_spins": 0.98, "shells_with_the_same_sign_of_a": "8 of 8", "same_strongest_shell": true, "mean_change_in_the_largest_principal_value_percent": 8}, "PBEsol": {"overlap_of_the_atoms'_spins": 0.91, "shells_with_the_same_sign_of_a": "8 of 8", "same_strongest_shell": false, "mean_change_in_the_largest_principal_value_percent": 20}}, "host_crystal": {"space_group": "Fd-3m", "primitive_cell_Å": ["0.0000 1.7799 -1.7799", "-1.7799 -1.7799 0.0000", "0.0000 1.7799 1.7799"], "supercell_matrix": [[-3, 0, 3], [-3, 0, -3], [-3, -6, -3]], "nearest_image_Å": 10.7}, "run_times": ["a rough start in PBEsol or PBEsol+U, an HSE06 relaxation, and the couplings in HSE06 and then in the three other methods, in VASP (216 atoms): 4,445 s on 16 vCPUs (AMD EPYC)."]}